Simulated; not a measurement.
{"material": "amorphous Ge₁₀Se₅₇S₃₃", "nominal_atomic_percent": {"Ge": 10.0, "S": 33.0, "Se": 57.0}, "how_its_cells_were_made": "A learned potential (a NEP) cooled 6 melts of about 100 atoms (starting temperature 1200 K) at 0.7 K/ps, under 0.3 GPa, and another, PET-MAD, annealed them. VASP, in r²SCAN+rVV10 without spin, then relaxed each glass's atoms and volume at 0 K. The melts were cooled under a load, which was chosen to bring six trial glasses near their measured densities. So fast a quench leaves more disorder than a real glass has, and the composition may really crystallise or unmix.", "cell": "Number 2 of 6. One cell's values scatter about the glass's.", "atoms_in_the_cell": {"Ge": 10, "S": 33, "Se": 57}, "structure": {"method": "A learned potential's quench, last relaxed in r²SCAN+rVV10 by our DFT code.", "cubic_cell_side_angstrom": 14.434, "positions_angstrom": {"Ge": [[12.7, 8.0, 10.01], [10.2, 8.23, 12.4], [0.41, 3.82, 1.53], [0.93, 3.48, 13.18], [11.78, 9.87, 0.57], [7.59, 6.92, 11.85], [7.23, 7.03, 8.35], [9.04, 4.51, 6.0], [14.28, 5.13, 10.22], [1.51, 2.12, 4.03]], "S": [[9.7, 6.26, 11.42], [11.21, 7.8, 14.35], [5.95, 11.12, 2.53], [6.74, 5.49, 13.35], [4.43, 8.44, 6.95], [11.86, 9.6, 2.79], [6.06, 6.86, 10.24], [8.18, 2.46, 5.56], [10.41, 6.22, 3.39], [2.25, 4.29, 0.37], [0.14, 3.7, 4.89], [3.39, 3.3, 3.85], [0.46, 8.84, 13.54], [6.87, 10.48, 8.36], [6.8, 8.0, 1.82], [13.08, 6.42, 11.57], [8.1, 8.96, 12.61], [6.62, 9.93, 1.06], [6.05, 0.25, 7.47], [1.14, 1.21, 13.27], [2.88, 1.24, 8.85], [0.48, 1.67, 2.1], [0.92, 0.67, 11.34], [13.3, 7.16, 5.18], [10.32, 2.43, 14.25], [11.27, 4.32, 5.93], [0.44, 5.07, 3.37], [5.61, 6.8, 6.78], [11.94, 14.31, 6.16], [1.62, 4.24, 11.23], [3.08, 2.05, 7.02], [12.94, 3.61, 9.24], [10.99, 1.31, 1.4]], "Se": [[3.21, 9.8, 10.84], [8.17, 2.24, 3.36], [13.17, 0.41, 10.9], [6.62, 11.62, 10.2], [9.44, 13.22, 3.69], [9.81, 12.13, 7.94], [8.17, 2.02, 14.08], [4.48, 13.81, 14.02], [12.35, 2.59, 11.12], [8.58, 9.0, 8.37], [6.46, 2.77, 10.23], [10.05, 11.41, 14.42], [9.69, 13.38, 9.89], [7.95, 14.39, 12.91], [3.01, 13.44, 8.47], [5.16, 2.34, 12.07], [6.82, 13.13, 0.02], [12.06, 12.41, 7.28], [1.6, 10.54, 5.64], [0.83, 13.13, 3.3], [1.04, 7.22, 5.61], [8.38, 4.93, 8.24], [8.84, 2.39, 10.66], [1.9, 0.02, 5.0], [4.91, 6.93, 1.55], [14.19, 11.65, 4.72], [5.26, 10.39, 11.73], [12.13, 8.5, 6.46], [11.73, 13.72, 4.04], [3.31, 10.47, 0.15], [5.32, 9.7, 5.24], [0.08, 11.69, 10.12], [0.87, 12.81, 8.01], [6.51, 13.27, 5.84], [9.55, 1.13, 8.88], [12.47, 14.27, 0.58], [5.33, 2.1, 6.56], [9.19, 11.1, 4.66], [11.53, 9.74, 11.12], [13.87, 10.68, 14.19], [9.67, 9.47, 3.05], [0.85, 6.39, 8.5], [1.91, 11.75, 11.46], [8.36, 6.05, 4.32], [11.4, 7.11, 8.21], [4.5, 0.03, 11.84], [6.4, 3.49, 2.5], [4.82, 6.55, 13.65], [13.3, 4.12, 14.2], [11.25, 4.24, 3.71], [2.12, 8.4, 0.48], [0.43, 8.63, 9.24], [3.6, 11.4, 2.23], [4.56, 2.07, 2.38], [4.55, 11.87, 5.53], [11.41, 13.04, 13.37], [1.87, 8.78, 4.1]]}}, "density": {"method": "The volume that VASP's r²SCAN+rVV10 gave after the learned potential's quench.", "known_error": "It was about 4% under the measured density in 32 chalcogenide glasses and films.", "g_per_cm3": 3.47}, "thermal_conductivity": {"method": "Calculated by the harmonic theory of Allen and Feldman, in r²SCAN+rVV10 without spin, by our plane-wave PAW DFT code. That relaxed the cell's atoms again at its volume, to 0.003 eV/Å, and found its force constants by perturbation theory, at 300 eV and Γ. They were interpolated to 4×4×4 wavevectors, with the long-ranged forces of the Born charges. A mode's diffusivity sums its couplings to the others by the heat flux, and we gave that sum's delta function a Gaussian's standard deviation of 0.45 meV, which is four spacings of the lower half of the modes. The modes have Bose–Einstein statistics, and the structure is frozen at every temperature. Anharmonicity, the long free paths of sound waves, any electrons' heat and a film's interfaces are left out.", "known_error": "It usually reads low, and it failed its check on changes. For about 35 chalcogenide glasses and films at room temperature, it gave a median of about 0.75 of the measured value, and 0.6 to 1.15 for eight in ten. Most bulk selenides read about 0.7, as did Ge₂Sb₂Te₅, the best-measured film, while one laboratory's films and two Te-rich glasses mostly read high. It followed the changes among bulk Ge–Ga–Se glasses, but among like tellurides it did worse than assuming none. Other temperatures are unchecked, and many such glasses soften or crystallise below 600 K.", "cautions": ["Some of these results are doubtful; see the notes after them."], "at_300_k_w_per_m_k": 0.127, "along_x_y_and_z_at_300_k_w_per_m_k": [0.145, 0.108, 0.127], "by_temperature_w_per_m_k": {"100 K": 0.117, "150 K": 0.122, "200 K": 0.125, "250 K": 0.126, "300 K": 0.127, "400 K": 0.127, "500 K": 0.128, "600 K": 0.128}, "notes_on_the_results": {"cautions": ["In this cell, some interpolated modes away from Γ are imaginary, and are left out."]}}, "dielectric_response": {"method": "Perturbation theory in r²SCAN+rVV10 by our DFT code, on one shifted k-point, with the ions' part from the harmonic modes at Γ. One soft mode can dominate that part in a cell.", "known_error": "These weren't checked against measurements, and defect levels in a quenched cell's gap can inflate them. In 99 chalcogenide cells the electronic constant was a median 6% above that of a method in VASP, and the static one 9%.", "electronic_dielectric_constant": 5.63, "static_dielectric_constant": 6.79, "mean_born_charges_e": {"Ge": 2.54, "S": -0.67, "Se": -0.06}}, "run_times": ["r²SCAN+rVV10 relaxation, perturbation theory with a field and Allen–Feldman sums in our DFT code (100 atoms): 1,027 s on 16 vCPUs (AMD EPYC)."]}